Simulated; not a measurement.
{"material": "monolayer WS₂ on PdBi₂", "family": "contacts to monolayer semiconductors", "design": {"channel": "WS2", "contact": "PdBi2", "face": null}, "system": "monolayer WS₂ on PdBi₂", "channel": "WS₂", "contact": "PdBi₂", "contact_structure": "β", "contact_face": "(001)", "method": "One unstrained sheet on a slab of the contact, relaxed in r²SCAN+rVV10 by our DFT code, with 0.1 eV of Gaussian smearing, from a structure that the learned potential PET-MAD had chosen and relaxed. The free sheet's HSE06 band edges, with spin–orbit shifts from r²SCAN in VASP, are placed by the electrostatic potential at the sheet's innermost atoms. The values are the cells' weighted mean.", "check_against_measurements": {"summary": "Against published spectra of 18 monolayers on clean conductors (such as those of Bruix et al.), hole barriers were 0.20 eV off (root mean square, and 0.64 at worst), and the change from one channel to another 0.13 eV off, while three monolayer transistors' electron barriers (Xing et al. and Liu et al.) were 0.16 to 0.63 eV under the calculated ones. The change from one contact to another is much less sure: in those spectra it was 0.23 eV off, no better than predicting no change (0.20), and in devices, mostly of thicker flakes that were calculated as one sheet, it was 0.34 eV off against 0.42, a gain that rests on one laboratory's series, with only 5 of 14 large calculated changes measured at half their size or more. One more measured contact gave no result, as its relaxation didn't settle. A later comparison, with one spectrum each of MoSSe, WSSe, PtTe₂, phosphorene, arsenene and PbI₂ (such as that of Sakano et al.), was worse: their hole barriers were 0.38 eV off (0.73 for phosphorene), and a change of channel 0.41 eV, against 0.73 for predicting none. Beyond those, only the dichalcogenides of Mo and W, PtSe₂, InSe and GaSe were compared. The other properties, the metallic compounds and most of the other contacts weren't.", "properties": {"electron barrier": {"bar": "missed, with an error of 0.23 eV in a change of contact in spectra, against 0.20 for predicting no change, though it met the bar in devices and, over all the spectra, for a change of channel", "least_change_taken_as_resolved": "0.45 eV"}, "hole barrier": {"bar": "missed, with an error of 0.23 eV in a change of contact in spectra, against 0.20 for predicting no change, though it met the bar in devices and, over all the spectra, for a change of channel", "least_change_taken_as_resolved": "0.45 eV"}}, "failed": {"a barrier's change between two contacts, against spectra": "an error in a change of 0.23 eV, against a bar of 0.40 and 0.20 for predicting no change, though it beat that against devices"}}, "limits": "This is an ideal, clean and static contact to an undoped sheet, unlike a metal that is evaporated straight onto one. The free sheet's edges are moved rigidly, which leaves out the contact's screening of the gap and the mixing of their states. Barriers read from transistors can be far lower. Only pure Fe, Co and Ni have spin, and no charge density wave is looked for. The sheet can shift one thin slab's work function by up to about 0.3 eV.", "definitions": "The electron barrier is the sheet's conduction edge less the Fermi level, and the hole barrier the Fermi level less its valence edge. The spacing is between the two facing planes of atoms. The work of separation parts the two without letting either relax.", "free_sheet": {"structure": "2H", "lattice_A": [3.17, 3.17], "ionisation_energy_eV": 5.89, "electron_affinity_eV": 3.823}, "values": {"electron_barrier_eV": 0.364, "hole_barrier_eV": 1.702, "work_function_of_slab_underside_eV": 3.806, "vacuum_level_change_on_adding_sheet_eV": 0.408, "rigid_work_of_separation_J_per_m2": 0.348, "spacing_between_outer_planes_A": 3.466}, "cells": [{"contact_thickness": "2 layers", "contact_strains": [0.0091, -0.0012], "area_A2": 182.7, "weight": 1, "values": {"electron_barrier_eV": 0.364, "hole_barrier_eV": 1.702, "work_function_of_slab_underside_eV": 3.806, "vacuum_level_change_on_adding_sheet_eV": 0.408, "rigid_work_of_separation_J_per_m2": 0.348, "spacing_between_outer_planes_A": 3.466}, "largest_force_eV_per_A": 0.032, "structure_from_learned_potential": {"cell_A": [[-4.754, -8.235, 0.0], [14.263, -13.725, 0.0], [0.0, 0.0, 30.565]], "symbols": ["W", "S", "S", "W", "S", "S", "W", "S", "S", "W", "S", "S", "W", "S", "S", "W", "S", "S", "W", "S", "S", "W", "S", "S", "W", "S", "S", "W", "S", "S", "W", "S", "S", "W", "S", "S", "W", "S", "S", "W", "S", "S", "W", "S", "S", "W", "S", "S", "W", "S", "S", "W", "S", "S", "W", "S", "S", "W", "S", "S", "W", "S", "S", "Bi", "Bi", "Bi", "Bi", "Bi", "Bi", "Bi", "Bi", "Bi", "Bi", "Bi", "Bi", "Bi", "Bi", "Bi", "Bi", "Pd", "Pd", "Pd", "Pd", "Pd", "Pd", "Pd", "Pd", "Pd", "Pd", "Pd", "Pd", "Pd", "Pd", "Pd", "Pd", "Bi", "Bi", "Bi", "Bi", "Bi", "Bi", "Bi", "Bi", "Bi", "Bi", "Bi", "Bi", "Bi", "Bi", "Bi", "Bi", "Bi", "Bi", "Bi", "Bi", "Bi", "Bi", "Bi", "Bi", "Bi", "Bi", "Bi", "Bi", "Bi", "Bi", "Bi", "Bi", "Pd", "Pd", "Pd", "Pd", "Pd", "Pd", "Pd", "Pd", "Pd", "Pd", "Pd", "Pd", "Pd", "Pd", "Pd", "Pd", "Bi", "Bi", "Bi", "Bi", "Bi", "Bi", "Bi", "Bi", "Bi", "Bi", "Bi", "Bi", "Bi", "Bi", "Bi", "Bi"], "positions_A": [[3.828, -24.736, 21.988], [3.83, -22.908, 23.556], [3.831, -22.902, 20.436], [2.244, -21.991, 21.998], [2.246, -20.162, 23.565], [2.245, -20.157, 20.449], [0.656, -19.247, 22.005], [0.658, -17.414, 23.565], [0.654, -17.42, 20.452], [-0.929, -16.5, 22.002], [-0.925, -14.666, 23.557], [-0.924, -14.676, 20.434], [10.166, -30.223, 21.995], [10.167, -28.392, 23.554], [10.168, -28.396, 20.431], [8.583, -27.481, 21.989], [8.584, -25.65, 23.552], [8.587, -25.651, 20.432], [6.999, -24.736, 21.99], [7.002, -22.907, 23.554], [7.003, -22.907, 20.431], [5.416, -21.991, 21.994], [5.419, -20.161, 23.558], [5.413, -20.164, 20.436], [3.831, -19.245, 22.0], [3.832, -17.413, 23.56], [3.827, -17.42, 20.435], [2.244, -16.501, 21.998], [2.244, -14.668, 23.555], [2.246, -14.677, 20.426], [0.661, -13.758, 21.99], [0.658, -11.927, 23.553], [0.665, -11.927, 20.427], [11.753, -27.481, 21.992], [11.754, -25.65, 23.553], [11.759, -25.654, 20.428], [10.17, -24.736, 21.99], [10.169, -22.905, 23.552], [10.172, -22.908, 20.43], [8.585, -21.992, 21.99], [8.585, -20.16, 23.55], [8.583, -20.163, 20.427], [6.999, -19.246, 21.989], [6.999, -17.416, 23.551], [6.996, -17.416, 20.423], [5.414, -16.5, 21.99], [5.412, -14.672, 23.555], [5.417, -14.668, 20.427], [3.829, -13.757, 21.991], [3.824, -11.929, 23.56], [3.832, -11.924, 20.435], [2.244, -11.011, 21.994], [2.24, -9.182, 23.56], [2.242, -9.178, 20.44], [13.339, -24.737, 21.991], [13.335, -22.906, 23.555], [13.34, -22.904, 20.435], [11.752, -21.99, 21.989], [11.752, -20.159, 23.55], [11.752, -20.16, 20.425], [10.168, -19.245, 21.984], [10.168, -17.417, 23.549], [10.168, -17.412, 20.425], [0.065, -0.018, 17.095], [-2.433, -4.05, 17.185], [0.93, -3.308, 17.162], [-1.524, -7.35, 17.104], [1.788, -6.533, 17.031], [5.05, -5.665, 17.116], [-0.589, -10.629, 17.228], [2.698, -9.785, 17.1], [5.986, -8.92, 17.175], [3.552, -13.028, 17.014], [6.789, -12.178, 17.097], [10.062, -11.272, 17.05], [4.492, -16.307, 17.089], [7.788, -15.45, 17.162], [11.006, -14.558, 17.041], [8.608, -18.691, 17.212], [-1.095, -2.146, 15.426], [-3.612, -6.05, 15.428], [-0.439, -5.218, 15.434], [-2.589, -9.547, 15.428], [0.526, -8.697, 15.424], [4.015, -7.794, 15.395], [3.046, -4.357, 15.421], [1.344, -11.77, 15.408], [4.822, -10.867, 15.37], [7.097, -6.957, 15.378], [5.789, -14.332, 15.379], [8.812, -13.381, 15.384], [7.917, -10.096, 15.361], [6.673, -17.465, 15.389], [9.752, -16.73, 15.402], [12.274, -12.425, 15.426], [0.067, -0.018, 13.733], [-2.417, -4.063, 13.638], [0.915, -3.301, 13.666], [-1.505, -7.347, 13.727], [1.788, -6.532, 13.779], [5.04, -5.649, 13.674], [-0.61, -10.618, 13.586], [2.674, -9.777, 13.681], [5.966, -8.911, 13.558], [3.55, -13.026, 13.746], [6.798, -12.183, 13.634], [10.076, -11.289, 13.71], [4.496, -16.305, 13.673], [7.803, -15.456, 13.601], [11.026, -14.554, 13.752], [8.622, -18.71, 13.596], [-3.566, -6.176, 10.462], [-1.189, -2.059, 10.462], [-2.674, -9.436, 10.462], [-0.297, -5.318, 10.462], [2.971, -4.46, 10.462], [1.486, -11.837, 10.462], [0.594, -8.578, 10.462], [3.863, -7.72, 10.462], [7.132, -6.862, 10.462], [4.754, -10.98, 10.462], [8.023, -10.122, 10.462], [6.537, -17.499, 10.462], [5.646, -14.239, 10.462], [8.914, -13.381, 10.462], [12.183, -12.524, 10.462], [9.806, -16.641, 10.462], [0.0, 0.0, 8.717], [-2.377, -4.117, 8.717], [0.891, -3.26, 8.717], [-1.486, -7.377, 8.717], [1.783, -6.519, 8.717], [5.052, -5.661, 8.717], [-0.594, -10.636, 8.717], [2.674, -9.779, 8.717], [5.943, -8.921, 8.717], [3.566, -13.038, 8.717], [6.834, -12.18, 8.717], [10.103, -11.323, 8.717], [4.457, -16.298, 8.717], [7.726, -15.44, 8.717], [10.994, -14.582, 8.717], [8.617, -18.7, 8.717], [-3.566, -6.176, 7.0], [-1.189, -2.059, 7.0], [-2.674, -9.436, 7.0], [-0.297, -5.318, 7.0], [2.971, -4.46, 7.0], [1.486, -11.837, 7.0], [0.594, -8.578, 7.0], [3.863, -7.72, 7.0], [7.132, -6.862, 7.0], [4.754, -10.98, 7.0], [8.023, -10.122, 7.0], [6.537, -17.499, 7.0], [5.646, -14.239, 7.0], [8.914, -13.381, 7.0], [12.183, -12.524, 7.0], [9.806, -16.641, 7.0]]}, "structure_after_dft": {"cell_A": [[-4.754, -8.235, 0.0], [14.263, -13.725, 0.0], [0.0, 0.0, 30.565]], "symbols": ["W", "S", "S", "W", "S", "S", "W", "S", "S", "W", "S", "S", "W", "S", "S", "W", "S", "S", "W", "S", "S", "W", "S", "S", "W", "S", "S", "W", "S", "S", "W", "S", "S", "W", "S", "S", "W", "S", "S", "W", "S", "S", "W", "S", "S", "W", "S", "S", "W", "S", "S", "W", "S", "S", "W", "S", "S", "W", "S", "S", "W", "S", "S", "Bi", "Bi", "Bi", "Bi", "Bi", "Bi", "Bi", "Bi", "Bi", "Bi", "Bi", "Bi", "Bi", "Bi", "Bi", "Bi", "Pd", "Pd", "Pd", "Pd", "Pd", "Pd", "Pd", "Pd", "Pd", "Pd", "Pd", "Pd", "Pd", "Pd", "Pd", "Pd", "Bi", "Bi", "Bi", "Bi", "Bi", "Bi", "Bi", "Bi", "Bi", "Bi", "Bi", "Bi", "Bi", "Bi", "Bi", "Bi", "Bi", "Bi", "Bi", "Bi", "Bi", "Bi", "Bi", "Bi", "Bi", "Bi", "Bi", "Bi", "Bi", "Bi", "Bi", "Bi", "Pd", "Pd", "Pd", "Pd", "Pd", "Pd", "Pd", "Pd", "Pd", "Pd", "Pd", "Pd", "Pd", "Pd", "Pd", "Pd", "Bi", "Bi", "Bi", "Bi", "Bi", "Bi", "Bi", "Bi", "Bi", "Bi", "Bi", "Bi", "Bi", "Bi", "Bi", "Bi"], "positions_A": [[3.828, -24.733, 22.008], [3.829, -22.909, 23.58], [3.835, -22.898, 20.452], [2.246, -21.99, 22.017], [2.247, -20.163, 23.588], [2.248, -20.155, 20.466], [0.661, -19.245, 22.027], [0.662, -17.411, 23.586], [0.655, -17.419, 20.463], [-0.926, -16.499, 22.023], [-0.923, -14.665, 23.578], [-0.927, -14.676, 20.448], [10.167, -30.222, 22.02], [10.167, -28.39, 23.58], [10.164, -28.394, 20.452], [8.582, -27.478, 22.014], [8.585, -25.649, 23.578], [8.586, -25.649, 20.448], [7.0, -24.736, 22.014], [7.004, -22.908, 23.583], [7.005, -22.905, 20.457], [5.418, -21.992, 22.023], [5.421, -20.159, 23.585], [5.414, -20.165, 20.461], [3.833, -19.245, 22.025], [3.833, -17.409, 23.578], [3.826, -17.422, 20.449], [2.245, -16.499, 22.015], [2.245, -14.667, 23.572], [2.246, -14.673, 20.438], [0.662, -13.755, 22.008], [0.66, -11.927, 23.575], [0.666, -11.923, 20.442], [11.754, -27.48, 22.014], [11.757, -25.65, 23.576], [11.758, -25.652, 20.446], [10.172, -24.736, 22.015], [10.173, -22.906, 23.579], [10.173, -22.908, 20.451], [8.588, -21.991, 22.018], [8.586, -20.157, 23.577], [8.582, -20.164, 20.446], [7.001, -19.244, 22.013], [6.998, -17.412, 23.571], [6.997, -17.415, 20.438], [5.414, -16.499, 22.006], [5.412, -14.672, 23.572], [5.418, -14.665, 20.439], [3.83, -13.754, 22.008], [3.827, -11.929, 23.581], [3.835, -11.917, 20.453], [2.245, -11.009, 22.017], [2.242, -9.18, 23.584], [2.242, -9.174, 20.46], [13.341, -24.735, 22.012], [13.336, -22.906, 23.579], [13.34, -22.901, 20.45], [11.754, -21.988, 22.014], [11.75, -20.157, 23.576], [11.749, -20.156, 20.446], [10.166, -19.242, 22.01], [10.166, -17.414, 23.573], [10.168, -17.411, 20.442], [0.018, -0.002, 16.997], [-2.4, -4.101, 17.005], [0.923, -3.273, 17.014], [-1.508, -7.363, 16.999], [1.79, -6.514, 16.976], [5.083, -5.668, 16.999], [-0.567, -10.652, 17.009], [2.68, -9.78, 16.961], [5.966, -8.915, 16.956], [3.569, -13.042, 16.98], [6.83, -12.184, 16.952], [10.111, -11.314, 16.96], [4.463, -16.289, 16.99], [7.703, -15.429, 16.983], [11.0, -14.586, 16.962], [8.587, -18.679, 17.003], [-1.136, -2.089, 15.272], [-3.594, -6.144, 15.264], [-0.315, -5.292, 15.278], [-2.64, -9.469, 15.273], [0.553, -8.582, 15.264], [3.883, -7.694, 15.245], [3.014, -4.452, 15.26], [1.471, -11.854, 15.237], [4.742, -10.981, 15.23], [7.15, -6.844, 15.222], [5.622, -14.256, 15.216], [8.908, -13.386, 15.234], [8.044, -10.104, 15.227], [6.539, -17.474, 15.222], [9.777, -16.656, 15.247], [12.229, -12.521, 15.251], [0.025, -0.012, 13.53], [-2.38, -4.106, 13.522], [0.914, -3.272, 13.518], [-1.505, -7.361, 13.535], [1.775, -6.512, 13.54], [5.056, -5.661, 13.487], [-0.588, -10.635, 13.502], [2.663, -9.766, 13.525], [5.949, -8.917, 13.512], [3.564, -13.028, 13.488], [6.836, -12.177, 13.509], [10.12, -11.33, 13.515], [4.462, -16.298, 13.473], [7.729, -15.432, 13.493], [11.016, -14.592, 13.535], [8.612, -18.697, 13.497], [-3.566, -6.176, 10.597], [-1.189, -2.059, 10.597], [-2.674, -9.436, 10.597], [-0.297, -5.318, 10.597], [2.971, -4.46, 10.597], [1.486, -11.837, 10.597], [0.594, -8.578, 10.597], [3.863, -7.72, 10.597], [7.132, -6.862, 10.597], [4.754, -10.98, 10.597], [8.023, -10.122, 10.597], [6.537, -17.499, 10.597], [5.646, -14.239, 10.597], [8.914, -13.381, 10.597], [12.183, -12.524, 10.597], [9.806, -16.641, 10.597], [0.0, 0.0, 8.857], [-2.377, -4.117, 8.857], [0.891, -3.26, 8.857], [-1.486, -7.377, 8.857], [1.783, -6.519, 8.857], [5.052, -5.661, 8.857], [-0.594, -10.636, 8.857], [2.674, -9.779, 8.857], [5.943, -8.921, 8.857], [3.566, -13.038, 8.857], [6.834, -12.18, 8.857], [10.103, -11.323, 8.857], [4.457, -16.298, 8.857], [7.726, -15.44, 8.857], [10.994, -14.582, 8.857], [8.617, -18.7, 8.857], [-3.566, -6.176, 7.125], [-1.189, -2.059, 7.125], [-2.674, -9.436, 7.125], [-0.297, -5.318, 7.125], [2.971, -4.46, 7.125], [1.486, -11.837, 7.125], [0.594, -8.578, 7.125], [3.863, -7.72, 7.125], [7.132, -6.862, 7.125], [4.754, -10.98, 7.125], [8.023, -10.122, 7.125], [6.537, -17.499, 7.125], [5.646, -14.239, 7.125], [8.914, -13.381, 7.125], [12.183, -12.524, 7.125], [9.806, -16.641, 7.125]]}}], "run_times": ["starting structure from the learned potential PET-MAD (159 atoms): 82 s on 16 vCPUs (Intel Xeon).", "r²SCAN+rVV10 relaxation in our DFT code (159 atoms): 1,652 s on 60 vCPUs (AMD EPYC).", "r²SCAN+rVV10 single point in our DFT code (159 atoms): 292 s on 60 vCPUs (AMD EPYC).", "r²SCAN+rVV10 single points on the whole and its two parts in our DFT code (159 atoms): 275 s on 60 vCPUs (AMD EPYC)."]}